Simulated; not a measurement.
{"formula": "MgIr3In2", "space_group": "P4/mmm", "property": "optical response and colour of a metal", "method": {"name": "r²SCAN", "program": "dft", "known_error": "In our tests on 21 metals, its reflectance near 633 nm missed the measured one by 4 percentage points in the median, but by 19 to 28 in copper, TiN and AuAl₂, and in an earlier test by 38 in VN."}, "notes": ["The spectrum is that of independent particles, without local fields or spin–orbit coupling. The free electrons' damping isn't calculated, but taken as 0.1 eV. The transitions between bands are smeared by 0.1 eV, and their lifetimes, which would smooth peaks and dips, are left out.", "A reflectance is a flat surface's at normal incidence, and the colour is that of its mirror reflection in daylight. They and ε are means over polarisations. The film is free-standing and has that mean ε, and the sunlight is AM1.5G. The sphere is far smaller than the wavelength, and a value for a range is a mean over photon energy.", "The lowest plasmon is taken as the first energy at which ε₁ rises through zero with an ε₂ under 2, or under 5 if that zero is sharp. The strongest peak of energy loss can lie far higher. Over 8 eV ε₁ often grazes zero, so the plasmon can be many eV wide, and another zero could have counted. Its energy hasn't been tested against measurement."], "structure": {"cell": {"a": 3.188, "c": 9.474}, "sites": [["Mg", "1a", 0, 0, 0], ["Ir", "1d", 0.5, 0.5, 0.5], ["Ir", "2h", 0.5, 0.5, 0.1599], ["In", "2g", 0, 0, 0.3258]], "relaxed_in": "r²SCAN", "starting_structure": "a guess, made by putting other elements into a known structure and scaling its cell"}, "values": {"unscreened_plasma_energy_of_free_electrons_eV": 5.46, "least_unscreened_plasma_energy_over_polarisations_eV": 5.11, "polarisation_of_plasmon_and_onset": "none, as they are those of the mean ε", "lowest_plasmon_eV": 17.7, "interband_onset_eV": null, "reflectance_percent": {"450 nm": 46, "550 nm": 52, "633 nm": 54, "650 nm": 54}, "permittivity_at_633_nm": {"ε1": -1.9, "ε2": 18}, "interband_ε2": {"0.5 eV": 29, "0.75 eV": 21, "1 eV": 19, "1.25 eV": 21, "1.5 eV": 20, "2 eV": 17, "3 eV": 12, "5 eV": 6.2}, "plasmonic_quality_−ε1/ε2_at_633_nm": 0.1, "colour_CIELAB": {"L*": 77, "a*": 0, "b*": 6, "C*": 6}, "sunlight_absorbed_by_an_opaque_piece_percent": 43, "daylight_through_a_10_nm_film_percent": 28, "width_of_hyperbolic_range_eV": 0.0, "absorption_of_a_small_sphere_in_water_um2_per_um3": {"400 to 700 nm": 18, "700 to 1350 nm": 6.6}, "mean_interband_ε2_from_800_to_2500_nm": 21}, "ground_state": {"method": "r²SCAN", "program": "dft", "energy_above_hull_meV_per_atom": 49, "magnetic_order": "none"}, "notes_on_the_results": {"notes": ["The free electrons' plasma energy is 5.46 eV (5.6 across c and 5.1 along c). The mean ε₁ first rises through zero at 2.77 eV, but with an ε₂ of 12 that is too damped to count as a plasmon. The lowest zero that is sharp, or has little loss, is the plasmon at 17.70 eV.", "Up to 8 eV, the mean ε₂ of the transitions between bands has a local peak of 9.9 at 6.0 eV. It is already over 1 at 0.3 eV, the lowest energy that is looked at, so no onset is given. A clear window, in which it stays under 1 just above the plasmon, is looked for only where the plasmon lies under 5 eV.", "At 633 nm, by axis, ε is −3.1 + 19i across c and 0.62 + 18i along c. Depending on the polarisation, it reflects 56% across c and 51% along c, a contrast of 5 points.", "Between 0.5 and 5 eV, a small sphere of it in water absorbs with its most prominent peak at 4.84 eV, where its cross-section for each volume is 48 μm² per μm³ and ε is 1.6 + 6.8i for the polarisation that absorbs most. The sphere's plasmon needs ε₁ near −3.5 and a small ε₂.", "From 6.04 eV to 7.15 eV, ε₁ is negative for one polarisation and positive for another, and that is the widest of several such stretches. But to count as hyperbolic it has to be larger in size than ε₂ in both, and no such range is 0.05 eV wide. Within that stretch it comes nearest at 6.24 eV, where ε is 1.4 + 8.4i across c and −1.5 + 8.9i along c."]}, "run_times": {"this_property": ["r²SCAN single point with independent-particle optics (6 atoms, 588 k-points, 147-point k-mesh for the optics, 89 bands, k·p interpolation between the k-points): 41 s on 4 vCPUs (AMD EPYC)."]}}